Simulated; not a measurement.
{"material": "amorphous Al₀.₈Ti₀.₂O₁.₆ on GaN", "family": "amorphous insulators on GaN and silicon carbide", "design": {"channel": "GaN", "host": "Al", "guest": "Ti", "share": 0.2, "nitrogen": 0}, "what": "one periodic stack of amorphous Al₀.₈Ti₀.₂O₁.₆ and GaN(0001), with two interfaces", "formula": "Al40Ga120Ti10H18N120O89", "method": "Quenched from the melt with the learned potential PET-MAD, and partly relaxed in r²SCAN with the channel's inner planes held. The barriers use this stack's line-up, HSE06 edges for the channel, and dielectric-dependent PBE0 edges for the vibrating glass. The channel is two mirrored halves, whose backs are capped with hydrogen and face each other across a gap.", "check_against_measurements": {"summary": "Barriers for holes were compared with 18 photoemission values from three groups, mostly of simple oxides on GaN. A change of insulator within one group's values was 0.63 eV off, against 1.03 eV for predicting no change, but among the metal oxides alone it was hardly better than predicting no change. Barriers for electrons failed the same check (1.6 eV off, no better than no change), and oxynitrides, the interface's own dipole and the other properties are unchecked.", "properties": {"barrier for holes": {"bar": "missed, with an error in a change of 0.63 eV, where 0.5 was allowed and predicting no change gives 1.03", "least_change_taken_as_resolved": "0.65 eV"}}, "failed": {"barrier for electrons": "an error in a change of 1.63 eV, against a bar of 0.50 and 1.60 for predicting no change"}}, "known_limit": "Against 12 measured cases on GaN and SiC, ten of this method's conduction edges were within about 0.8 eV, as often high as low. MgO's was about 3 eV too low, and that of an oxide of Al and Ti 1.5 eV too high. So a change in the barrier for electrons between insulators was no better than predicting none.", "caveats": ["By our own rule, a cell is partly crystallised if its cations' strongest Bragg peak is over half a perfect crystal's. Glassy ones have 0.15 to 0.4 of it, and some lie between.", "The hybrid's gaps of these glasses can miss those of real films by about 2 eV either way. Silica's is 9.9 eV against a measured 8.9 (Afanas'ev and Stesmans, 2000), and MgO's barriers on GaN are 2.3 eV for holes and 0.1 for electrons, against a measured 1.2 and 2.8 (Supardan and colleagues, 2019)."], "why_null": "On GaN, this method put the conduction edge about 3 eV too low for MgO, and 1.5 eV too high for an oxide of Al and Ti, so it gives no barrier for electrons for insulators like those.", "against_photoemission": "This very pair wasn't compared. In the check's Al₀.₆₄Ti₀.₃₆O₁.₆₈ on GaN, the insulator's conduction edge over the channel's valence edge is 1.55 eV above one group's measured value, and the barrier for holes is 0.66 eV above one group's measured value. This design may miss by another amount.", "quench_ps": 13.8, "partly_crystallised": false, "strongest_bragg_peak_of_the_cations": 0.268, "barriers_ev": {"electrons": null, "holes": 1.507}, "r2scan_gap_at_one_k_point_ev": 2.355, "largest_force_left_ev_angstrom": 0.1, "structure_from_learned_potential": {"lattice_angstrom": [[9.567, 5.524, 0.0], [-9.567, 5.524, 0.0], [0.0, 0.0, 45.643]], "sites_fractional": [["Ga", 0.9973, 0.5008, 0.6143], ["Ga", 0.1636, 0.8319, 0.6159], ["Ga", 0.9991, 0.9956, 0.6152], ["Ga", 0.1664, 0.33, 0.6162], ["Ga", 0.3361, 0.6636, 0.613], ["Ga", 0.3313, 0.1619, 0.612], ["Ga", 0.4963, 0.4957, 0.614], ["Ga", 0.6669, 0.8263, 0.6142], ["Ga", 0.4928, 0.993, 0.6144], ["Ga", 0.6662, 0.3272, 0.6142], ["Ga", 0.8209, 0.6487, 0.6155], ["Ga", 0.8281, 0.1548, 0.615], ["N", 0.1688, 0.667, 0.6013], ["N", 0.3303, 0.9951, 0.5995], ["N", 0.1625, 0.1627, 0.6002], ["N", 0.3294, 0.4942, 0.5998], ["N", 0.5033, 0.8329, 0.6004], ["N", 0.5003, 0.3303, 0.6006], ["N", 0.6615, 0.66, 0.5996], ["N", 0.8335, 0.9941, 0.6004], ["N", 0.6636, 0.1583, 0.6009], ["N", 0.8294, 0.4913, 0.5991], ["N", 0.9914, 0.8226, 0.6027], ["N", 0.9962, 0.3288, 0.6034], ["Ga", 0.1672, 0.6673, 0.5581], ["Ga", 0.3331, 0.9991, 0.5573], ["Ga", 0.1656, 0.1663, 0.5577], ["Ga", 0.3328, 0.4989, 0.5575], ["Ga", 0.5012, 0.8339, 0.5577], ["Ga", 0.5007, 0.3336, 0.5577], ["Ga", 0.6662, 0.6659, 0.5575], ["Ga", 0.8335, 0.9991, 0.5578], ["Ga", 0.6663, 0.1655, 0.558], ["Ga", 0.8326, 0.4992, 0.5573], ["Ga", 0.9986, 0.8316, 0.5588], ["Ga", 0.9997, 0.3328, 0.5588], ["N", 0.0, 0.5, 0.5438], ["N", 0.1667, 0.8333, 0.5438], ["N", 0.0, 0.0, 0.5438], ["N", 0.1667, 0.3333, 0.5438], ["N", 0.3333, 0.6667, 0.5438], ["N", 0.3333, 0.1667, 0.5438], ["N", 0.5, 0.5, 0.5438], ["N", 0.6667, 0.8333, 0.5438], ["N", 0.5, 0.0, 0.5438], ["N", 0.6667, 0.3333, 0.5438], ["N", 0.8333, 0.6667, 0.5438], ["N", 0.8333, 0.1667, 0.5438], ["Ga", 0.0, 0.5, 0.5009], ["Ga", 0.1667, 0.8333, 0.5009], ["Ga", 0.0, 0.0, 0.5009], ["Ga", 0.1667, 0.3333, 0.5009], ["Ga", 0.3333, 0.6667, 0.5009], ["Ga", 0.3333, 0.1667, 0.5009], ["Ga", 0.5, 0.5, 0.5009], ["Ga", 0.6667, 0.8333, 0.5009], ["Ga", 0.5, 0.0, 0.5009], ["Ga", 0.6667, 0.3333, 0.5009], ["Ga", 0.8333, 0.6667, 0.5009], ["Ga", 0.8333, 0.1667, 0.5009], ["N", 0.1667, 0.6667, 0.4869], ["N", 0.3333, 1.0, 0.4869], ["N", 0.1667, 0.1667, 0.4869], ["N", 0.3333, 0.5, 0.4869], ["N", 0.5, 0.8333, 0.4869], ["N", 0.5, 0.3333, 0.4869], ["N", 0.6667, 0.6667, 0.4869], ["N", 0.8333, 1.0, 0.4869], ["N", 0.6667, 0.1667, 0.4869], ["N", 0.8333, 0.5, 0.4869], ["N", 0.0, 0.8333, 0.4869], ["N", 1.0, 0.3333, 0.4869], ["Ga", 0.1667, 0.6667, 0.444], ["Ga", 0.3333, 1.0, 0.444], ["Ga", 0.1667, 0.1667, 0.444], ["Ga", 0.3333, 0.5, 0.444], ["Ga", 0.5, 0.8333, 0.444], ["Ga", 0.5, 0.3333, 0.444], ["Ga", 0.6667, 0.6667, 0.444], ["Ga", 0.8333, 1.0, 0.444], ["Ga", 0.6667, 0.1667, 0.444], ["Ga", 0.8333, 0.5, 0.444], ["Ga", 0.0, 0.8333, 0.444], ["Ga", 1.0, 0.3333, 0.444], ["N", 0.0, 0.5, 0.43], ["N", 0.1667, 0.8333, 0.43], ["N", 0.0, 0.0, 0.43], ["N", 0.1667, 0.3333, 0.43], ["N", 0.3333, 0.6667, 0.43], ["N", 0.3333, 0.1667, 0.43], ["N", 0.5, 0.5, 0.43], ["N", 0.6667, 0.8333, 0.43], ["N", 0.5, 0.0, 0.43], ["N", 0.6667, 0.3333, 0.43], ["N", 0.8333, 0.6667, 0.43], ["N", 0.8333, 0.1667, 0.43], ["Ga", 0.0, 0.5, 0.3871], ["Ga", 0.1667, 0.8333, 0.3871], ["Ga", 0.0, 0.0, 0.3871], ["Ga", 0.1667, 0.3333, 0.3871], ["Ga", 0.3333, 0.6667, 0.3871], ["Ga", 0.3333, 0.1667, 0.3871], ["Ga", 0.5, 0.5, 0.3871], ["Ga", 0.6667, 0.8333, 0.3871], ["Ga", 0.5, 0.0, 0.3871], ["Ga", 0.6667, 0.3333, 0.3871], ["Ga", 0.8333, 0.6667, 0.3871], ["Ga", 0.8333, 0.1667, 0.3871], ["N", 0.1667, 0.6667, 0.3731], ["N", 0.3333, 1.0, 0.3731], ["N", 0.1667, 0.1667, 0.3731], ["N", 0.3333, 0.5, 0.3731], ["N", 0.5, 0.8333, 0.3731], ["N", 0.5, 0.3333, 0.3731], ["N", 0.6667, 0.6667, 0.3731], ["N", 0.8333, 1.0, 0.3731], ["N", 0.6667, 0.1667, 0.3731], ["N", 0.8333, 0.5, 0.3731], ["N", 0.0, 0.8333, 0.3731], ["N", 1.0, 0.3333, 0.3731], ["H", 0.3333, 1.0, 0.3507], ["H", 0.1667, 0.1667, 0.3507], ["H", 0.3333, 0.5, 0.3507], ["H", 0.5, 0.8333, 0.3507], ["H", 0.6667, 0.6667, 0.3507], ["H", 0.6667, 0.1667, 0.3507], ["H", 0.8333, 0.5, 0.3507], ["H", 0.0, 0.8333, 0.3507], ["H", 1.0, 0.3333, 0.3507], ["Ga", 0.0068, 0.5059, 0.0016], ["Ga", 0.1786, 0.8409, 0.9992], ["Ga", 0.0047, 0.0115, 0.9998], ["Ga", 0.1756, 0.3362, 0.0008], ["Ga", 0.3373, 0.6667, 0.0], ["Ga", 0.3326, 0.165, 0.9978], ["Ga", 0.5064, 0.5071, 0.9988], ["Ga", 0.6692, 0.8363, 0.0013], ["Ga", 0.5065, 0.0088, 0.9997], ["Ga", 0.6729, 0.3383, 0.0003], ["Ga", 0.8372, 0.6716, 0.0015], ["Ga", 0.842, 0.167, 0.9984], ["N", 0.1727, 0.6718, 0.0145], ["N", 0.3399, 0.0042, 0.0146], ["N", 0.1739, 0.1715, 0.0151], ["N", 0.3398, 0.5035, 0.0147], ["N", 0.5008, 0.8375, 0.013], ["N", 0.503, 0.3358, 0.0117], ["N", 0.6712, 0.6695, 0.015], ["N", 0.8335, 0.0017, 0.0153], ["N", 0.6757, 0.1724, 0.0136], ["N", 0.8385, 0.5048, 0.0146], ["N", 0.0078, 0.8409, 0.0115], ["N", 0.0062, 0.3372, 0.0131], ["Ga", 0.168, 0.6679, 0.057], ["Ga", 0.3344, 0.001, 0.0568], ["Ga", 0.1682, 0.1673, 0.057], ["Ga", 0.3343, 0.5003, 0.057], ["Ga", 0.4998, 0.8341, 0.0564], ["Ga", 0.4995, 0.3332, 0.0557], ["Ga", 0.6666, 0.6665, 0.0572], ["Ga", 0.8333, 0.0006, 0.0572], ["Ga", 0.6682, 0.1672, 0.0565], ["Ga", 0.8336, 0.5002, 0.0573], ["Ga", 0.0018, 0.8353, 0.0561], ["Ga", 0.0005, 0.333, 0.0565], ["N", 0.0, 0.5, 0.0709], ["N", 0.1667, 0.8333, 0.0709], ["N", 0.0, 0.0, 0.0709], ["N", 0.1667, 0.3333, 0.0709], ["N", 0.3333, 0.6667, 0.0709], ["N", 0.3333, 0.1667, 0.0709], ["N", 0.5, 0.5, 0.0709], ["N", 0.6667, 0.8333, 0.0709], ["N", 0.5, 0.0, 0.0709], ["N", 0.6667, 0.3333, 0.0709], ["N", 0.8333, 0.6667, 0.0709], ["N", 0.8333, 0.1667, 0.0709], ["Ga", 0.0, 0.5, 0.1138], ["Ga", 0.1667, 0.8333, 0.1138], ["Ga", 0.0, 0.0, 0.1138], ["Ga", 0.1667, 0.3333, 0.1138], ["Ga", 0.3333, 0.6667, 0.1138], ["Ga", 0.3333, 0.1667, 0.1138], ["Ga", 0.5, 0.5, 0.1138], ["Ga", 0.6667, 0.8333, 0.1138], ["Ga", 0.5, 0.0, 0.1138], ["Ga", 0.6667, 0.3333, 0.1138], ["Ga", 0.8333, 0.6667, 0.1138], ["Ga", 0.8333, 0.1667, 0.1138], ["N", 0.1667, 0.6667, 0.1278], ["N", 0.3333, 1.0, 0.1278], ["N", 0.1667, 0.1667, 0.1278], ["N", 0.3333, 0.5, 0.1278], ["N", 0.5, 0.8333, 0.1278], ["N", 0.5, 0.3333, 0.1278], ["N", 0.6667, 0.6667, 0.1278], ["N", 0.8333, 1.0, 0.1278], ["N", 0.6667, 0.1667, 0.1278], ["N", 0.8333, 0.5, 0.1278], ["N", 0.0, 0.8333, 0.1278], ["N", 1.0, 0.3333, 0.1278], ["Ga", 0.1667, 0.6667, 0.1707], ["Ga", 0.3333, 1.0, 0.1707], ["Ga", 0.1667, 0.1667, 0.1707], ["Ga", 0.3333, 0.5, 0.1707], ["Ga", 0.5, 0.8333, 0.1707], ["Ga", 0.5, 0.3333, 0.1707], ["Ga", 0.6667, 0.6667, 0.1707], ["Ga", 0.8333, 1.0, 0.1707], ["Ga", 0.6667, 0.1667, 0.1707], ["Ga", 0.8333, 0.5, 0.1707], ["Ga", 0.0, 0.8333, 0.1707], ["Ga", 1.0, 0.3333, 0.1707], ["N", 0.0, 0.5, 0.1847], ["N", 0.1667, 0.8333, 0.1847], ["N", 0.0, 0.0, 0.1847], ["N", 0.1667, 0.3333, 0.1847], ["N", 0.3333, 0.6667, 0.1847], ["N", 0.3333, 0.1667, 0.1847], ["N", 0.5, 0.5, 0.1847], ["N", 0.6667, 0.8333, 0.1847], ["N", 0.5, 0.0, 0.1847], ["N", 0.6667, 0.3333, 0.1847], ["N", 0.8333, 0.6667, 0.1847], ["N", 0.8333, 0.1667, 0.1847], ["Ga", 0.0, 0.5, 0.2276], ["Ga", 0.1667, 0.8333, 0.2276], ["Ga", 0.0, 0.0, 0.2276], ["Ga", 0.1667, 0.3333, 0.2276], ["Ga", 0.3333, 0.6667, 0.2276], ["Ga", 0.3333, 0.1667, 0.2276], ["Ga", 0.5, 0.5, 0.2276], ["Ga", 0.6667, 0.8333, 0.2276], ["Ga", 0.5, 0.0, 0.2276], ["Ga", 0.6667, 0.3333, 0.2276], ["Ga", 0.8333, 0.6667, 0.2276], ["Ga", 0.8333, 0.1667, 0.2276], ["N", 0.1667, 0.6667, 0.2416], ["N", 0.3333, 1.0, 0.2416], ["N", 0.1667, 0.1667, 0.2416], ["N", 0.3333, 0.5, 0.2416], ["N", 0.5, 0.8333, 0.2416], ["N", 0.5, 0.3333, 0.2416], ["N", 0.6667, 0.6667, 0.2416], ["N", 0.8333, 1.0, 0.2416], ["N", 0.6667, 0.1667, 0.2416], ["N", 0.8333, 0.5, 0.2416], ["N", 0.0, 0.8333, 0.2416], ["N", 1.0, 0.3333, 0.2416], ["H", 0.3333, 1.0, 0.264], ["H", 0.1667, 0.1667, 0.264], ["H", 0.3333, 0.5, 0.264], ["H", 0.5, 0.8333, 0.264], ["H", 0.6667, 0.6667, 0.264], ["H", 0.6667, 0.1667, 0.264], ["H", 0.8333, 0.5, 0.264], ["H", 0.0, 0.8333, 0.264], ["H", 1.0, 0.3333, 0.264], ["O", 0.887, 0.5235, 0.9078], ["O", 0.3949, 0.4019, 0.7471], ["O", 0.9467, 0.906, 0.8146], ["O", 0.7158, 0.5965, 0.7038], ["Al", 0.5035, 0.0724, 0.8927], ["O", 0.0105, 0.3924, 0.694], ["Al", 0.6389, 0.6398, 0.6727], ["O", 0.0144, 0.5558, 0.9612], ["O", 0.2948, 0.112, 0.96], ["O", 0.8901, 0.4255, 0.752], ["O", 0.6742, 0.191, 0.907], ["O", 0.686, 0.3954, 0.8649], ["Al", 0.137, 0.0347, 0.8444], ["Al", 0.488, 0.531, 0.8921], ["O", 0.1777, 0.1508, 0.8134], ["Al", 0.6901, 0.1926, 0.9452], ["O", 0.6702, 0.2943, 0.6544], ["Al", 0.8473, 0.3159, 0.7841], ["O", 0.9127, 0.3323, 0.8652], ["O", 0.7064, 0.8087, 0.654], ["O", 0.3595, 0.3863, 0.9123], ["O", 0.2693, 0.1882, 0.8649], ["O", 0.3899, 0.1226, 0.9087], ["O", 0.8503, 0.9723, 0.7689], ["Al", 0.7679, 0.5482, 0.8836], ["O", 0.6932, 0.1641, 0.7056], ["O", 0.0987, 0.8642, 0.9048], ["Al", 0.3054, 0.3345, 0.842], ["O", 0.8185, 0.4411, 0.7023], ["O", 0.9868, 0.4256, 0.8085], ["Al", 0.0269, 0.5949, 0.8177], ["Al", 0.0046, 0.9532, 0.9041], ["O", 0.9832, 0.9712, 0.8661], ["O", 0.7197, 0.6767, 0.8147], ["Ti", 0.0187, 0.5622, 0.6887], ["Al", 0.289, 0.207, 0.9046], ["O", 0.9974, 0.0092, 0.6565], ["O", 0.1757, 0.8904, 0.8461], ["O", 0.1862, 0.3937, 0.8432], ["O", 0.3033, 0.6281, 0.9595], ["O", 0.9399, 0.6472, 0.7946], ["O", 0.3371, 0.6587, 0.7569], ["O", 0.1957, 0.3442, 0.6558], ["O", 0.2261, 0.4239, 0.7795], ["O", 0.507, 0.5423, 0.9593], ["Al", 0.7342, 0.273, 0.8707], ["Al", 0.1221, 0.312, 0.6921], ["O", 0.5387, 0.0114, 0.7601], ["O", 0.1932, 0.8891, 0.6545], ["Al", 0.4796, 0.3146, 0.7336], ["O", 0.67, 0.8246, 0.9618], ["O", 0.5233, 0.0627, 0.9596], ["O", 0.4691, 0.4876, 0.8558], ["O", 0.6255, 0.9569, 0.8094], ["Al", 0.1804, 0.6693, 0.9449], ["Ti", 0.2828, 0.2723, 0.7788], ["Al", 0.5438, 0.5571, 0.8204], ["O", 0.6004, 0.8299, 0.7505], ["O", 0.2791, 0.982, 0.7034], ["O", 0.481, 0.4933, 0.6552], ["O", 0.3891, 0.6848, 0.6516], ["Al", 0.5525, 0.8137, 0.8343], ["Al", 0.3623, 0.328, 0.672], ["O", 0.9307, 0.1652, 0.815], ["O", 0.7359, 0.5708, 0.6512], ["Ti", 0.3726, 0.6618, 0.6892], ["Al", 0.6808, 0.7513, 0.7295], ["Al", 0.0554, 0.764, 0.8732], ["Al", 0.3495, 0.5048, 0.9413], ["Al", 0.2966, 0.8481, 0.8304], ["O", 0.007, 0.6814, 0.7209], ["O", 0.1076, 0.1332, 0.9142], ["O", 0.2155, 0.6907, 0.8097], ["Al", 0.3048, 0.4938, 0.7449], ["O", 0.2249, 0.2189, 0.6974], ["O", 0.0369, 0.364, 0.9155], ["O", 0.2317, 0.8374, 0.9593], ["O", 0.0318, 0.8891, 0.7622], ["O", 0.815, 0.1771, 0.7588], ["Al", 0.6856, 0.4333, 0.6795], ["O", 0.9942, 0.0868, 0.9655], ["O", 0.3202, 0.1735, 0.6518], ["O", 0.5052, 0.3339, 0.6951], ["O", 0.8409, 0.8533, 0.9194], ["O", 0.8393, 0.1913, 0.9576], ["O", 0.4846, 0.9982, 0.6561], ["Al", 0.3488, 0.0059, 0.9416], ["Al", 0.9919, 0.0705, 0.7964], ["Al", 0.3985, 0.0314, 0.7711], ["O", 0.4563, 0.6561, 0.8129], ["O", 0.4145, 0.3816, 0.8082], ["O", 0.1034, 0.1613, 0.7626], ["Al", 0.4396, 0.8385, 0.744], ["O", 0.0513, 0.6107, 0.858], ["O", 0.1976, 0.3553, 0.9597], ["Al", 0.0224, 0.4833, 0.8907], ["O", 0.1844, 0.646, 0.9061], ["O", 0.4368, 0.8445, 0.7048], ["O", 0.2607, 0.4777, 0.708], ["O", 0.6546, 0.5808, 0.9056], ["Al", 0.3266, 0.8842, 0.6794], ["O", 0.4306, 0.6408, 0.9075], ["O", 0.7167, 0.3564, 0.9592], ["O", 0.9828, 0.5603, 0.6511], ["O", 0.7694, 0.6914, 0.7544], ["O", 0.2083, 0.6916, 0.6866], ["O", 0.8754, 0.7042, 0.8647], ["O", 0.671, 0.8089, 0.8573], ["Ti", 0.1772, 0.0376, 0.6789], ["Ti", 0.8035, 0.5444, 0.7381], ["Al", 0.293, 0.596, 0.795], ["O", 0.0509, 0.9581, 0.7102], ["Al", 0.0099, 0.3174, 0.8349], ["O", 0.4034, 0.8083, 0.8549], ["Al", 0.8298, 0.9686, 0.6723], ["O", 0.8147, 0.6464, 0.96], ["O", 0.3768, 0.1728, 0.7598], ["O", 0.6448, 0.3987, 0.7486], ["Al", 0.6508, 0.1338, 0.6689], ["Ti", 0.967, 0.0301, 0.7352], ["O", 0.9715, 0.1747, 0.7121], ["O", 0.7821, 0.0929, 0.6552], ["Ti", 0.0348, 0.2264, 0.9392], ["O", 0.5847, 0.1088, 0.8576], ["Al", 0.872, 0.758, 0.7882], ["Al", 0.3651, 0.7478, 0.8939], ["Ti", 0.1243, 0.8579, 0.7344], ["Al", 0.6934, 0.9936, 0.7702], ["Ti", 0.854, 0.2815, 0.7226], ["Al", 0.5866, 0.0902, 0.8193], ["O", 0.4022, 0.0042, 0.8099], ["O", 0.2808, 0.8705, 0.7542], ["O", 0.4154, 0.9101, 0.9101], ["O", 0.5402, 0.6703, 0.702], ["Al", 0.8528, 0.5184, 0.9458], ["O", 0.8013, 0.9069, 0.7091], ["Al", 0.8278, 0.8193, 0.8459], ["Ti", 0.7086, 0.7171, 0.9396], ["O", 0.6976, 0.2479, 0.8049]]}, "structure_after_r2scan": {"lattice_angstrom": [[9.567, 5.524, 0.0], [-9.567, 5.524, 0.0], [0.0, 0.0, 45.643]], "sites_fractional": [["Ga", 0.9962, 0.5024, 0.6144], ["Ga", 0.1616, 0.8321, 0.6162], ["Ga", 0.9974, 0.9957, 0.6154], ["Ga", 0.1644, 0.3307, 0.6162], ["Ga", 0.335, 0.6637, 0.6131], ["Ga", 0.3292, 0.162, 0.6126], ["Ga", 0.4954, 0.4961, 0.6145], ["Ga", 0.6653, 0.826, 0.6141], ["Ga", 0.4911, 0.9932, 0.6145], ["Ga", 0.6647, 0.3274, 0.6142], ["Ga", 0.8191, 0.6487, 0.6156], ["Ga", 0.8264, 0.1556, 0.6149], ["N", 0.1682, 0.6679, 0.6014], ["N", 0.3287, 0.9957, 0.5998], ["N", 0.1608, 0.1629, 0.6004], ["N", 0.3288, 0.4947, 0.6], ["N", 0.502, 0.8333, 0.6005], ["N", 0.4986, 0.3304, 0.6009], ["N", 0.6599, 0.6602, 0.5995], ["N", 0.8319, 0.9945, 0.6005], ["N", 0.6619, 0.1585, 0.6008], ["N", 0.828, 0.4917, 0.5991], ["N", 0.9898, 0.823, 0.6027], ["N", 0.9943, 0.3297, 0.6033], ["Ga", 0.1672, 0.6676, 0.5582], ["Ga", 0.3329, 0.9993, 0.5575], ["Ga", 0.1654, 0.1664, 0.5579], ["Ga", 0.3329, 0.499, 0.5577], ["Ga", 0.501, 0.834, 0.5578], ["Ga", 0.5004, 0.3336, 0.5579], ["Ga", 0.6659, 0.6658, 0.5576], ["Ga", 0.8335, 0.9992, 0.5578], ["Ga", 0.666, 0.1656, 0.558], ["Ga", 0.8325, 0.4993, 0.5573], ["Ga", 0.9983, 0.8316, 0.5589], ["Ga", 0.9995, 0.333, 0.5589], ["N", 0.0, 0.5, 0.5438], ["N", 0.1667, 0.8333, 0.5438], ["N", 0.0, 0.0, 0.5438], ["N", 0.1667, 0.3333, 0.5438], ["N", 0.3333, 0.6667, 0.5438], ["N", 0.3333, 0.1667, 0.5438], ["N", 0.5, 0.5, 0.5438], ["N", 0.6667, 0.8333, 0.5438], ["N", 0.5, 0.0, 0.5438], ["N", 0.6667, 0.3333, 0.5438], ["N", 0.8333, 0.6667, 0.5438], ["N", 0.8333, 0.1667, 0.5438], ["Ga", 0.0, 0.5, 0.5009], ["Ga", 0.1667, 0.8333, 0.5009], ["Ga", 0.0, 0.0, 0.5009], ["Ga", 0.1667, 0.3333, 0.5009], ["Ga", 0.3333, 0.6667, 0.5009], ["Ga", 0.3333, 0.1667, 0.5009], ["Ga", 0.5, 0.5, 0.5009], ["Ga", 0.6667, 0.8333, 0.5009], ["Ga", 0.5, 0.0, 0.5009], ["Ga", 0.6667, 0.3333, 0.5009], ["Ga", 0.8333, 0.6667, 0.5009], ["Ga", 0.8333, 0.1667, 0.5009], ["N", 0.1667, 0.6667, 0.4869], ["N", 0.3333, 1.0, 0.4869], ["N", 0.1667, 0.1667, 0.4869], ["N", 0.3333, 0.5, 0.4869], ["N", 0.5, 0.8333, 0.4869], ["N", 0.5, 0.3333, 0.4869], ["N", 0.6667, 0.6667, 0.4869], ["N", 0.8333, 1.0, 0.4869], ["N", 0.6667, 0.1667, 0.4869], ["N", 0.8333, 0.5, 0.4869], ["N", 0.0, 0.8333, 0.4869], ["N", 1.0, 0.3333, 0.4869], ["Ga", 0.1667, 0.6667, 0.444], ["Ga", 0.3333, 1.0, 0.444], ["Ga", 0.1667, 0.1667, 0.444], ["Ga", 0.3333, 0.5, 0.444], ["Ga", 0.5, 0.8333, 0.444], ["Ga", 0.5, 0.3333, 0.444], ["Ga", 0.6667, 0.6667, 0.444], ["Ga", 0.8333, 1.0, 0.444], ["Ga", 0.6667, 0.1667, 0.444], ["Ga", 0.8333, 0.5, 0.444], ["Ga", 0.0, 0.8333, 0.444], ["Ga", 1.0, 0.3333, 0.444], ["N", 0.0, 0.5, 0.43], ["N", 0.1667, 0.8333, 0.43], ["N", 0.0, 0.0, 0.43], ["N", 0.1667, 0.3333, 0.43], ["N", 0.3333, 0.6667, 0.43], ["N", 0.3333, 0.1667, 0.43], ["N", 0.5, 0.5, 0.43], ["N", 0.6667, 0.8333, 0.43], ["N", 0.5, 0.0, 0.43], ["N", 0.6667, 0.3333, 0.43], ["N", 0.8333, 0.6667, 0.43], ["N", 0.8333, 0.1667, 0.43], ["Ga", 0.0, 0.5, 0.3871], ["Ga", 0.1667, 0.8333, 0.3871], ["Ga", 0.0, 0.0, 0.3871], ["Ga", 0.1667, 0.3333, 0.3871], ["Ga", 0.3333, 0.6667, 0.3871], ["Ga", 0.3333, 0.1667, 0.3871], ["Ga", 0.5, 0.5, 0.3871], ["Ga", 0.6667, 0.8333, 0.3871], ["Ga", 0.5, 0.0, 0.3871], ["Ga", 0.6667, 0.3333, 0.3871], ["Ga", 0.8333, 0.6667, 0.3871], ["Ga", 0.8333, 0.1667, 0.3871], ["N", 0.1667, 0.6667, 0.3731], ["N", 0.3333, 1.0, 0.3731], ["N", 0.1667, 0.1667, 0.3731], ["N", 0.3333, 0.5, 0.3731], ["N", 0.5, 0.8333, 0.3731], ["N", 0.5, 0.3333, 0.3731], ["N", 0.6667, 0.6667, 0.3731], ["N", 0.8333, 1.0, 0.3731], ["N", 0.6667, 0.1667, 0.3731], ["N", 0.8333, 0.5, 0.3731], ["N", 0.0, 0.8333, 0.3731], ["N", 1.0, 0.3333, 0.3731], ["H", 0.3333, 1.0, 0.3507], ["H", 0.1667, 0.1667, 0.3507], ["H", 0.3333, 0.5, 0.3507], ["H", 0.5, 0.8333, 0.3507], ["H", 0.6667, 0.6667, 0.3507], ["H", 0.6667, 0.1667, 0.3507], ["H", 0.8333, 0.5, 0.3507], ["H", 0.0, 0.8333, 0.3507], ["H", 1.0, 0.3333, 0.3507], ["Ga", 0.0054, 0.5067, 0.0016], ["Ga", 0.1775, 0.8418, 0.9994], ["Ga", 0.0042, 0.013, 0.0], ["Ga", 0.1738, 0.3367, 0.0007], ["Ga", 0.3355, 0.6674, 0.0], ["Ga", 0.3317, 0.1658, 0.9982], ["Ga", 0.5045, 0.5078, 0.9988], ["Ga", 0.6681, 0.837, 0.0015], ["Ga", 0.5057, 0.0097, 0.9999], ["Ga", 0.672, 0.339, 0.0005], ["Ga", 0.8356, 0.6723, 0.0015], ["Ga", 0.8415, 0.1671, 0.9981], ["N", 0.1714, 0.6725, 0.0145], ["N", 0.3392, 0.0047, 0.0148], ["N", 0.1733, 0.173, 0.0152], ["N", 0.3381, 0.5044, 0.0147], ["N", 0.4995, 0.8381, 0.013], ["N", 0.5025, 0.337, 0.0119], ["N", 0.6699, 0.6701, 0.015], ["N", 0.8325, 0.0021, 0.0154], ["N", 0.6753, 0.1732, 0.0136], ["N", 0.8376, 0.5059, 0.0146], ["N", 0.0067, 0.8418, 0.0115], ["N", 0.005, 0.338, 0.013], ["Ga", 0.1679, 0.6679, 0.057], ["Ga", 0.3343, 0.0009, 0.0569], ["Ga", 0.1681, 0.1677, 0.0571], ["Ga", 0.334, 0.5004, 0.0569], ["Ga", 0.4995, 0.8342, 0.0564], ["Ga", 0.4995, 0.3335, 0.0557], ["Ga", 0.6664, 0.6666, 0.0572], ["Ga", 0.833, 0.0006, 0.0572], ["Ga", 0.6682, 0.1672, 0.0564], ["Ga", 0.8336, 0.5004, 0.0573], ["Ga", 0.0016, 0.8353, 0.0561], ["Ga", 0.0003, 0.3331, 0.0563], ["N", 0.0, 0.5, 0.0709], ["N", 0.1667, 0.8333, 0.0709], ["N", 0.0, 0.0, 0.0709], ["N", 0.1667, 0.3333, 0.0709], ["N", 0.3333, 0.6667, 0.0709], ["N", 0.3333, 0.1667, 0.0709], ["N", 0.5, 0.5, 0.0709], ["N", 0.6667, 0.8333, 0.0709], ["N", 0.5, 0.0, 0.0709], ["N", 0.6667, 0.3333, 0.0709], ["N", 0.8333, 0.6667, 0.0709], ["N", 0.8333, 0.1667, 0.0709], ["Ga", 0.0, 0.5, 0.1138], ["Ga", 0.1667, 0.8333, 0.1138], ["Ga", 0.0, 0.0, 0.1138], ["Ga", 0.1667, 0.3333, 0.1138], ["Ga", 0.3333, 0.6667, 0.1138], ["Ga", 0.3333, 0.1667, 0.1138], ["Ga", 0.5, 0.5, 0.1138], ["Ga", 0.6667, 0.8333, 0.1138], ["Ga", 0.5, 0.0, 0.1138], ["Ga", 0.6667, 0.3333, 0.1138], ["Ga", 0.8333, 0.6667, 0.1138], ["Ga", 0.8333, 0.1667, 0.1138], ["N", 0.1667, 0.6667, 0.1278], ["N", 0.3333, 1.0, 0.1278], ["N", 0.1667, 0.1667, 0.1278], ["N", 0.3333, 0.5, 0.1278], ["N", 0.5, 0.8333, 0.1278], ["N", 0.5, 0.3333, 0.1278], ["N", 0.6667, 0.6667, 0.1278], ["N", 0.8333, 1.0, 0.1278], ["N", 0.6667, 0.1667, 0.1278], ["N", 0.8333, 0.5, 0.1278], ["N", 0.0, 0.8333, 0.1278], ["N", 1.0, 0.3333, 0.1278], ["Ga", 0.1667, 0.6667, 0.1707], ["Ga", 0.3333, 1.0, 0.1707], ["Ga", 0.1667, 0.1667, 0.1707], ["Ga", 0.3333, 0.5, 0.1707], ["Ga", 0.5, 0.8333, 0.1707], ["Ga", 0.5, 0.3333, 0.1707], ["Ga", 0.6667, 0.6667, 0.1707], ["Ga", 0.8333, 1.0, 0.1707], ["Ga", 0.6667, 0.1667, 0.1707], ["Ga", 0.8333, 0.5, 0.1707], ["Ga", 0.0, 0.8333, 0.1707], ["Ga", 1.0, 0.3333, 0.1707], ["N", 0.0, 0.5, 0.1847], ["N", 0.1667, 0.8333, 0.1847], ["N", 0.0, 0.0, 0.1847], ["N", 0.1667, 0.3333, 0.1847], ["N", 0.3333, 0.6667, 0.1847], ["N", 0.3333, 0.1667, 0.1847], ["N", 0.5, 0.5, 0.1847], ["N", 0.6667, 0.8333, 0.1847], ["N", 0.5, 0.0, 0.1847], ["N", 0.6667, 0.3333, 0.1847], ["N", 0.8333, 0.6667, 0.1847], ["N", 0.8333, 0.1667, 0.1847], ["Ga", 0.0, 0.5, 0.2276], ["Ga", 0.1667, 0.8333, 0.2276], ["Ga", 0.0, 0.0, 0.2276], ["Ga", 0.1667, 0.3333, 0.2276], ["Ga", 0.3333, 0.6667, 0.2276], ["Ga", 0.3333, 0.1667, 0.2276], ["Ga", 0.5, 0.5, 0.2276], ["Ga", 0.6667, 0.8333, 0.2276], ["Ga", 0.5, 0.0, 0.2276], ["Ga", 0.6667, 0.3333, 0.2276], ["Ga", 0.8333, 0.6667, 0.2276], ["Ga", 0.8333, 0.1667, 0.2276], ["N", 0.1667, 0.6667, 0.2416], ["N", 0.3333, 1.0, 0.2416], ["N", 0.1667, 0.1667, 0.2416], ["N", 0.3333, 0.5, 0.2416], ["N", 0.5, 0.8333, 0.2416], ["N", 0.5, 0.3333, 0.2416], ["N", 0.6667, 0.6667, 0.2416], ["N", 0.8333, 1.0, 0.2416], ["N", 0.6667, 0.1667, 0.2416], ["N", 0.8333, 0.5, 0.2416], ["N", 0.0, 0.8333, 0.2416], ["N", 1.0, 0.3333, 0.2416], ["H", 0.3333, 1.0, 0.264], ["H", 0.1667, 0.1667, 0.264], ["H", 0.3333, 0.5, 0.264], ["H", 0.5, 0.8333, 0.264], ["H", 0.6667, 0.6667, 0.264], ["H", 0.6667, 0.1667, 0.264], ["H", 0.8333, 0.5, 0.264], ["H", 0.0, 0.8333, 0.264], ["H", 1.0, 0.3333, 0.264], ["O", 0.8809, 0.5236, 0.9078], ["O", 0.3918, 0.4036, 0.7473], ["O", 0.9342, 0.901, 0.8142], ["O", 0.7104, 0.5898, 0.7029], ["Al", 0.4973, 0.0706, 0.8929], ["O", 0.0121, 0.4021, 0.6949], ["Al", 0.6346, 0.6402, 0.6732], ["O", 0.0106, 0.5577, 0.9613], ["O", 0.294, 0.1143, 0.9605], ["O", 0.887, 0.4354, 0.7514], ["O", 0.6675, 0.1907, 0.9072], ["O", 0.6761, 0.3948, 0.8658], ["Al", 0.1335, 0.0368, 0.8449], ["Al", 0.4817, 0.531, 0.8926], ["O", 0.172, 0.1473, 0.8132], ["Al", 0.6864, 0.1938, 0.9452], ["O", 0.6677, 0.294, 0.6544], ["Al", 0.8345, 0.3279, 0.7836], ["O", 0.904, 0.3327, 0.8653], ["O", 0.7011, 0.8081, 0.654], ["O", 0.3553, 0.3863, 0.9129], ["O", 0.2637, 0.1895, 0.8653], ["O", 0.3833, 0.1203, 0.9088], ["O", 0.8459, 0.9794, 0.768], ["Al", 0.7604, 0.5482, 0.8839], ["O", 0.6902, 0.1655, 0.7058], ["O", 0.09, 0.8614, 0.9048], ["Al", 0.2972, 0.3356, 0.8428], ["O", 0.8146, 0.44, 0.702], ["O", 0.9771, 0.4213, 0.8085], ["Al", 0.0205, 0.5914, 0.8183], ["Al", 0.9988, 0.953, 0.9041], ["O", 0.9782, 0.9707, 0.866], ["O", 0.71, 0.6727, 0.8148], ["Ti", 0.0161, 0.5686, 0.6888], ["Al", 0.2845, 0.2072, 0.905], ["O", 0.9926, 0.0075, 0.6568], ["O", 0.1681, 0.8902, 0.8462], ["O", 0.1745, 0.3892, 0.8438], ["O", 0.299, 0.63, 0.9596], ["O", 0.927, 0.6388, 0.7963], ["O", 0.3359, 0.6641, 0.7565], ["O", 0.1894, 0.3454, 0.6558], ["O", 0.224, 0.4285, 0.779], ["O", 0.5027, 0.5452, 0.9596], ["Al", 0.726, 0.2737, 0.8712], ["Al", 0.1202, 0.3188, 0.6922], ["O", 0.5339, 0.0201, 0.7603], ["O", 0.1887, 0.8897, 0.6549], ["Al", 0.4749, 0.3148, 0.7339], ["O", 0.6662, 0.8275, 0.9619], ["O", 0.5206, 0.0636, 0.9598], ["O", 0.4598, 0.4891, 0.8562], ["O", 0.6185, 0.9619, 0.8096], ["Al", 0.1764, 0.6714, 0.9448], ["Ti", 0.2771, 0.2751, 0.7793], ["Al", 0.5348, 0.5575, 0.821], ["O", 0.5963, 0.8408, 0.7512], ["O", 0.2762, 0.9872, 0.7034], ["O", 0.4759, 0.4943, 0.6559], ["O", 0.3846, 0.6884, 0.6519], ["Al", 0.5474, 0.8177, 0.8343], ["Al", 0.3586, 0.3292, 0.6728], ["O", 0.9234, 0.1559, 0.8169], ["O", 0.7294, 0.5694, 0.6507], ["Ti", 0.3716, 0.6674, 0.6896], ["Al", 0.6777, 0.766, 0.7308], ["Al", 0.0471, 0.7637, 0.8729], ["Al", 0.3445, 0.5066, 0.9415], ["Al", 0.2887, 0.8482, 0.8304], ["O", 0.9983, 0.6849, 0.7202], ["O", 0.1031, 0.1327, 0.9145], ["O", 0.2082, 0.6907, 0.8096], ["Al", 0.3067, 0.4997, 0.7448], ["O", 0.2194, 0.222, 0.6977], ["O", 0.0327, 0.3639, 0.9151], ["O", 0.228, 0.8391, 0.9595], ["O", 0.0264, 0.8807, 0.7641], ["O", 0.8103, 0.1878, 0.7596], ["Al", 0.681, 0.4322, 0.6791], ["O", 0.9926, 0.0911, 0.9662], ["O", 0.3155, 0.1752, 0.6523], ["O", 0.5003, 0.3318, 0.6954], ["O", 0.8362, 0.855, 0.9197], ["O", 0.8366, 0.1936, 0.9575], ["O", 0.4816, 0.9995, 0.6561], ["Al", 0.3465, 0.0072, 0.942], ["Al", 0.9849, 0.067, 0.7966], ["Al", 0.3906, 0.0339, 0.7713], ["O", 0.45, 0.6589, 0.813], ["O", 0.4055, 0.3815, 0.8089], ["O", 0.0984, 0.1608, 0.763], ["Al", 0.4358, 0.8466, 0.7441], ["O", 0.045, 0.6106, 0.8582], ["O", 0.1932, 0.3576, 0.9597], ["Al", 0.0163, 0.4834, 0.8905], ["O", 0.1788, 0.6452, 0.9062], ["O", 0.4364, 0.851, 0.7048], ["O", 0.2624, 0.4825, 0.7079], ["O", 0.6486, 0.5822, 0.9059], ["Al", 0.3237, 0.8882, 0.6798], ["O", 0.4234, 0.6403, 0.9076], ["O", 0.7139, 0.3575, 0.9594], ["O", 0.9832, 0.5648, 0.651], ["O", 0.7617, 0.6946, 0.7539], ["O", 0.2069, 0.6958, 0.6879], ["O", 0.867, 0.7034, 0.8648], ["O", 0.6657, 0.8123, 0.8572], ["Ti", 0.1728, 0.0394, 0.6794], ["Ti", 0.794, 0.5478, 0.7369], ["Al", 0.2892, 0.6008, 0.7944], ["O", 0.0495, 0.9649, 0.7118], ["Al", 0.9986, 0.3119, 0.8349], ["O", 0.3963, 0.8099, 0.8549], ["Al", 0.8244, 0.968, 0.6718], ["O", 0.8097, 0.6471, 0.9601], ["O", 0.3696, 0.1754, 0.7601], ["O", 0.6399, 0.3993, 0.749], ["Al", 0.6478, 0.134, 0.6692], ["Ti", 0.9635, 0.0413, 0.7349], ["O", 0.9688, 0.1851, 0.7127], ["O", 0.7796, 0.0942, 0.6553], ["Ti", 0.0304, 0.2279, 0.939], ["O", 0.5774, 0.1099, 0.8578], ["Al", 0.8625, 0.7509, 0.7889], ["Al", 0.3588, 0.7479, 0.8937], ["Ti", 0.1168, 0.8588, 0.7351], ["Al", 0.6898, 0.0046, 0.7708], ["Ti", 0.8504, 0.2892, 0.7225], ["Al", 0.5778, 0.0944, 0.8195], ["O", 0.3934, 0.0046, 0.81], ["O", 0.2774, 0.8731, 0.7538], ["O", 0.4104, 0.9089, 0.9106], ["O", 0.541, 0.6765, 0.7029], ["Al", 0.8487, 0.5198, 0.9458], ["O", 0.7986, 0.9138, 0.7089], ["Al", 0.8209, 0.8197, 0.8459], ["Ti", 0.7033, 0.7186, 0.9398], ["O", 0.6865, 0.2524, 0.805]]}, "definitions": "The barrier for holes is the channel's valence edge less the insulator's, and that for electrons is the insulator's conduction edge less the channel's. By our own rule, the glass's valence edge passes over one filled level for every 20 anions, which in oxides usually puts it 0.2 to 0.7 eV under the highest, and with nitrogen can put it further. Its conduction edge passes over up to as many empty levels that are spread over fewer than ten atoms.", "run_times": ["r²SCAN and HSE06 on the channel's crystal (4 atoms): 11 s on 16 vCPUs (Intel Xeon).", "melt, quench and vibrations of the glass with PET-MAD, 6 runs (117 atoms): 1,139 to 1,204 s each on 4 vCPUs (Intel Xeon).", "r²SCAN relaxation of the glass in the DFT code, 6 runs (117 atoms): 172 to 680 s each on 16 vCPUs (AMD EPYC, Intel Xeon).", "levels of the glass in the DFT code, once with HSE06 and twice with dielectric-dependent PBE0, 6 runs (117 atoms): 210 to 465 s each on 16 vCPUs (AMD EPYC).", "melt and quench of the insulator on the channel with PET-MAD, 10 runs (307 atoms): 902 to 2,682 s each on 16 vCPUs (AMD EPYC, Intel Xeon).", "r²SCAN relaxation of the stack in the DFT code, 10 runs (397 atoms): 417 to 800 s each on 16 vCPUs (AMD EPYC, Intel Xeon)."]}